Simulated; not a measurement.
{"fragment": "Cu(CF3C(O)CC(CF3)O)(hfac)", "formula": "CuC10HO4F12", "abbreviations": {"hfac": "hexafluoroacetylacetonate, C5HO2F6"}, "face": "Cu(111)", "about": "Part of a network of reactions for the thermal atomic layer deposition of Cu on itself. The slab was cut from the crystal at rev-vdW-DF2's lattice (a = 3.608 Å), and is 6.2 Å thick, with its lowest 50% of atoms held. In rev-vdW-DF2's tests of this slab with Cl, CO and an adatom, a finer k-mesh than the energies' moved an energy of adsorption by up to 0.02 eV (1.4%), a wider cell (where the site was the same) by 0.03 eV (2.2%), and more held layers by 0.04 eV (3.0%), where the percentages are of those energies' mean size.", "method": "Plane-wave PAW DFT. rev-vdW-DF2 made the structures and vibrations, from starts that learned potentials proposed, and r²SCAN+rVV10, optB88-vdW and RPBE are single points on those structures. optB88-vdW is close kin to rev-vdW-DF2, so their agreement shows little, and RPBE has no dispersion, so it binds large fragments too weakly. A star marks what is adsorbed. Each fragment is alone in its cell on a clean face, where a film that grows is crowded and rough. Energies are electronic, with no zero-point energy unless they say so. The slab is Cu100, with its lowest 50 atoms held, in a cell of 1.41 nm² by 25 Å, with a dipole correction. Its k-mesh is 2×2 shifted for structures and 3×3 shifted for energies, which are extrapolated from a Gaussian smearing of 0.2 eV. Each energy had a search for lower electronic states. rev-vdW-DF2's also tested for a magnet, and the other methods have spin only where it found one. Free molecules and solids were relaxed in rev-vdW-DF2 too, in cells and meshes of their own, and each method has one cutoff for them and the slab. Atoms count as bonded within 1.22 times the sum of their covalent radii plus 0.1 Å, and hollows of different stacking aren't told apart. Wavenumbers are with the slab held still, so by the reduced mass the stretch of a bond to one of its atoms is too low, by up to about half where that atom is much the lighter.", "search": "The learned potential PET-MAD relaxed 112 starts, which were made by docking it at random sites. It then tried 96 changes to the lowest. Another learned potential relaxed 144 more starts. DFT relaxed 4 of the proposed structures.", "known_errors": ["Against 9 binding energies of H, O and small molecules on Ru, Rh and Ir, derived from measurements, the mean absolute error was 0.33 eV (29% of the mean size) in rev-vdW-DF2, 0.49 (43%) in r²SCAN+rVV10, 0.33 (29%) in optB88-vdW and 0.29 (25%) in RPBE. In rev-vdW-DF2, all of them were too strong. RPBE's error is mostly that of NH₃ and two alkanes, which it binds too weakly or not at all. In rev-vdW-DF2, 7 differences between them of over 0.2 eV (0.61 on average) were 25% off, and 100% had the right sign. So rev-vdW-DF2 missed our pass mark (0.2 eV and 25%, with differences under 50% off and 85% right in sign). Trends between faces are barely tested. No measured case had a halogen, a precursor or a large ligand, or was on Mo or a compound.", "In all 26 whole reactions that were checked against tabulated enthalpies (of metal halides, carbonyls and RuO₄), all four methods put the way from the gaseous precursor to the film too far uphill, by a mean 1.6 to 1.9 eV a molecule (47% to 57% of the mean size). Their spread doesn't show this error, and how it's shared among the steps is unknown.", "A random 75 early fragments were searched again, about three times as hard and from another seed. In rev-vdW-DF2 that found a state over 0.1 eV lower (3% of a mean formation energy) in 6 of them, by at most 0.8 eV. The larger ones among them had had about 50 to 65 starts on PET-MAD, where later ones have 112."], "first_starts_that_became_something_else_on_PET-MAD": {"Cu(CF2C(O)CHC(CF3)O)(CF3C(O)CC(CF3)O)* + F*": 2, "Cu(CF2C(O)CC(CF3)O)(hfac)* + F*": 2, "Cu(cyclo[C(C(CF3)(O))C(CF3)(O)C(CF3)(O)CH(C(CF3)(O))])*": 1, "Cu(CF3C(O)CH(C(CF3)(O))OC(CF3)CC(CF3)O)*": 1}, "formation_energy_eV": {"reaction": "Cu(solid) + 4 H2O(g) + 10 CH4(g) + 12 HF(g) → Cu(CF3C(O)CC(CF3)O)(hfac)* + 29.5 H2(g)", "rev-vdW-DF2": 19.46, "r²SCAN+rVV10": 20.27, "optB88-vdW": 18.52, "RPBE": 25.09, "range": "6.57 eV, 32% of their mean size (1.75 eV without RPBE)", "signs": "agree"}, "in_rev-vdW-DF2": {"bonded": "Cu to 3 Cu; O to 1 Cu (×2); C to 1 Cu", "bonds_to_the_slab_Å": {"Cu1–Cu(s)": [2.41, 2.59, 2.68], "O16–Cu(s)": [1.98], "C18–Cu(s)": [2.11], "O20–Cu(s)": [2.02]}, "own_bonds_Å": {"Cu1–O2": 1.95, "O2–C3": 1.27, "C3–C4": 1.4, "C4–C6": 1.41, "Cu1–O7": 2.06, "C6–O7": 1.26, "C6–C8": 1.55, "C8–F9": 1.34, "C8–F10": 1.36, "C8–F11": 1.35, "C3–C12": 1.55, "C12–F13": 1.36, "C12–F14": 1.35, "C12–F15": 1.35, "O16–C17": 1.27, "Cu1–C18": 2.06, "C17–C18": 1.42, "C18–C19": 1.44, "C19–O20": 1.26, "C19–C21": 1.55, "C21–F22": 1.35, "C21–F23": 1.34, "C21–F24": 1.35, "C17–C25": 1.55, "C25–F26": 1.35, "C25–F27": 1.35, "C25–F28": 1.36}, "bader_charge_e": -1.26, "bader_charges_e": {"Cu1": 0.6, "O2": -1.1, "C3": 0.82, "C4": -0.04, "C6": 0.84, "O7": -1.11, "C8": 1.75, "F9": -0.64, "F10": -0.63, "F11": -0.62, "C12": 1.75, "F13": -0.64, "F14": -0.63, "F15": -0.61, "O16": -1.1, "C17": 0.8, "C18": -0.34, "C19": 0.85, "O20": -1.1, "C21": 1.77, "F22": -0.63, "F23": -0.61, "F24": -0.62, "C25": 1.76, "F26": -0.61, "F27": -0.63, "F28": -0.63}, "work_function_eV": {"clean": 5.04, "with_it": 5.61}, "d_band_centre_of_the_bonded_atoms_when_clean_eV": -2.45, "largest_move_of_a_slab_atom_Å": 0.12, "wavenumbers_cm-1": "14 20 24 27 33 34 36 37 52 54 62 71 75 90 91 98 111 115 123 130 140 146 149 169 209 231 244 247 254 266 279 294 319 336 368 382 434 443 454 478 483 487 491 497 502 543 555 566 573 620 646 678 690 698 711 713 746 746 784 806 841 922 1052 1053 1067 1072 1084 1094 1115 1121 1127 1129 1137 1143 1204 1232 1272 1316 1420 1444 1473 1516 1577 3132", "poses_and_their_eV_above_it_on_the_structures_mesh": [["Cu to 3 Cu; O to 1 Cu (×2); C to 1 Cu", 0.0], ["Cu to 2 Cu; O to 2 Cu; C to 2 Cu; O to 1 Cu", 0.01], ["Cu to 3 Cu; O to 1 Cu (×2); C to 2 Cu", 0.03]], "structure_Å": "Cu1 0.00 0.00 2.09; O2 -1.71 0.51 2.89; C3 -2.52 -0.32 3.41; C4 -2.37 -1.70 3.57; H5 -3.18 -2.25 4.05; C6 -1.20 -2.41 3.24; O7 -0.16 -1.97 2.67; C8 -1.16 -3.90 3.67; F9 -0.12 -4.54 3.12; F10 -2.30 -4.54 3.30; F11 -1.06 -4.00 5.01; C12 -3.81 0.34 3.94; F13 -4.34 1.17 3.00; F14 -4.76 -0.55 4.28; F15 -3.53 1.09 5.02; O16 2.80 -1.69 1.95; C17 2.78 -0.52 2.45; C18 1.98 0.55 1.99; C19 1.88 1.85 2.62; O20 1.99 2.94 2.01; C21 1.44 2.04 4.10; F22 1.34 0.87 4.77; F23 2.28 2.84 4.76; F24 0.21 2.62 4.12; C25 3.85 -0.36 3.56; F26 3.49 -1.03 4.67; F27 4.07 0.94 3.90; F28 5.03 -0.86 3.14; Cu(s) -0.21 -1.69 0.02; Cu(s) -1.45 0.54 0.01; Cu(s) 1.16 0.54 0.05; Cu(s) 2.36 -1.79 0.02; Cu(s) 2.38 2.85 0.03"}, "run_times": ["a search for a fragment's poses with the learned potential PET-MAD (128 atoms): 2,645 s on 16 vCPUs (Intel Xeon).", "relaxations with a learned potential, and not DFT (128 atoms): 59 s on one shared H100.", "rev-vdW-DF2 relaxation of a slab, 5 runs (100 to 128 atoms): 52 to 1,229 s each on 16 vCPUs (AMD EPYC, Intel Xeon).", "rev-vdW-DF2 single point on a slab, with a search for lower electronic states, 3 runs (100 to 128 atoms): 39 to 1,276 s each on 16 vCPUs (AMD EPYC, Intel Xeon).", "r²SCAN+rVV10 single point on a slab, with a search for lower electronic states, 2 runs (100 to 128 atoms): 264 to 517 s each on 16 vCPUs (AMD EPYC, Intel Xeon).", "optB88-vdW single point on a slab, with a search for lower electronic states, 2 runs (100 to 128 atoms): 137 to 194 s each on 16 vCPUs (AMD EPYC, Intel Xeon).", "RPBE single point on a slab, with a search for lower electronic states, 2 runs (100 to 128 atoms): 118 to 200 s each on 16 vCPUs (Intel Xeon).", "a run of the DFT code that needed more memory (128 atoms): 903 s on 16 vCPUs (Intel Xeon).", "rev-vdW-DF2 single point on a slab, with a search for lower electronic states (128 atoms): 1,104 s on 32 vCPUs (Intel Xeon).", "rev-vdW-DF2 force constants of an adsorbate by finite differences in the DFT code, 5 runs (128 atoms): 980 to 2,661 s each on 16 vCPUs (AMD EPYC, Intel Xeon)."]}